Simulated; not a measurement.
{"step": "CH2CH* → CH2* + CH*", "face": "CoSi(100)", "about": "Part of a network of reactions for the thermal atomic layer deposition of CoSi on itself. The slab was cut from the crystal at rev-vdW-DF2's lattice (a = 4.419 Å), and is 7.5 Å thick, with its lowest 50% of atoms held and Co and Si outermost. In rev-vdW-DF2 it had the lowest surface energy, by only 1 to 3%, of 29 endings of 6 low-index faces that aren't polar, each in its smallest cell, at chemical potentials midway between those of the film's equilibria with its two neighbouring solids. In rev-vdW-DF2's tests of this slab with Cl, CO and an adatom, a finer k-mesh than the energies' moved an energy of adsorption by up to 0.008 eV (0.5%), a wider cell (where the site was the same) by 0.005 eV (0.3%), and more held layers by 0.01 eV (0.7%), where the percentages are of those energies' mean size. The clean slab has no moment in rev-vdW-DF2, but r²SCAN+rVV10 has a magnetic state that is 20 meV an atom lower, which isn't used.", "method": "Plane-wave PAW DFT in our DFT code. rev-vdW-DF2 made the structures and vibrations, from starts that learned potentials proposed, and r²SCAN+rVV10, optB88-vdW and RPBE are single points on those structures. optB88-vdW is close kin to rev-vdW-DF2, so their agreement shows little, and RPBE has no dispersion, so it binds large fragments too weakly. A star marks what is adsorbed. Each fragment is alone in its cell on a clean face, where a film that grows is crowded and rough. Energies are electronic, with no zero-point energy unless they say so. The slab is Co48Si48, with its lowest 48 atoms held, in a cell of 1.17 nm² by 22.5 Å, with a dipole correction. Its k-mesh is 2×2 shifted for structures and 3×3 for energies, which are extrapolated from a Gaussian smearing of 0.2 eV. Each energy had a search for lower electronic states. rev-vdW-DF2's also tested for a magnet, and the other methods have spin only where it found one. Wavenumbers are with the slab held still, so by the reduced mass the stretch of a bond to one of its atoms is too low, by up to about half where that atom is much the lighter. Reactants and products are each at their lowest found, and apart, from runs that aren't among those timed here. Atoms count as bonded within 1.22 times the sum of their covalent radii plus 0.1 Å, and hollows of different stacking aren't told apart.", "search": "The learned potential PET-MAD began 18 scans and 40 guesses with the bonds half made, and refined the lowest, which it also tried at 24 other places. Another learned potential climbed from 32 copies of the lowest tops. DFT tried 4 of the lowest paths, and a lower one may exist. Moves between sites and conformers are taken to be faster than the step. One calculator jumped between all these structures, which is the likely cause of any warning on its trajectory's energy.", "known_errors": ["Against 15 barriers of small molecules on Ru, Rh, Ir and NiAl, derived from measurements (three are those of functionals that match molecular beams, one of them RPBE), the mean absolute error was 0.41 eV (46% of the mean size) in rev-vdW-DF2, 0.50 (55%) in r²SCAN+rVV10, 0.35 (39%) in optB88-vdW and 0.16 (18%) in RPBE. On average rev-vdW-DF2 put the 7 from the gas 0.56 eV (77%) too low, the 5 splittings on the surface 0.29 eV (31%) too low and the 3 recombinations 0.28 eV (22%) too high. In rev-vdW-DF2, 29 differences between them of over 0.2 eV (0.87 on average) were 58% off, and 86% had the right sign. So rev-vdW-DF2 missed our pass mark (0.2 eV and 25%, with differences under 50% off and 85% right in sign). RPBE met it. Trends between faces are barely tested. No measured case had a halogen, a precursor or a large ligand, or was on Mo or a silicide.", "A random 162 steps were searched again on PET-MAD alone, about three times as hard and from another seed. In rev-vdW-DF2 its top was over 0.1 eV lower (about 14% of a typical barrier) in 24, and that much higher in 11. Only 10 of the lower ones were converged saddles that lead to the products, and those were at most 0.5 eV lower.", "As a test of the program alone, VASP made r²SCAN+rVV10 single points on the same structures for 1099 steps of smaller fragments without spin. Its barriers differed from our DFT code's by a mean 0.004 eV (0.6% of their mean size), and by at most 0.03."], "outcome": "The top is a saddle that was converged on DFT's forces, with a negative curvature along its mode. DFT relaxations from its two sides gave the structures before and after it. Those could stop at 0.05 eV/Å, so either may be a shelf and no true minimum.", "top_above_the_reactants_eV": {"rev-vdW-DF2": 1.61, "r²SCAN+rVV10": 1.65, "optB88-vdW": 1.63, "RPBE": 1.65, "range": "0.04 eV, 2% of their mean size (0.04 eV without RPBE)"}, "reaction_energy_eV": {"rev-vdW-DF2": 0.7, "r²SCAN+rVV10": 0.61, "optB88-vdW": 0.69, "RPBE": 0.81, "range": "0.20 eV, 28% of their mean size (0.09 eV without RPBE)", "signs": "agree"}, "rates": {"about": "By transition-state theory, at kT/h over the highest in free energy of the top and the two sides, with no tunnelling, diffusion or count of equivalent paths. Where two fragments meet, a constant is per site, and is to be multiplied by both coverages. The adsorbate's atoms vibrate harmonically on a rigid slab, with imaginary modes and those under 50 cm⁻¹ raised to that, which understates the entropy of what is loosely bound.", "°C": [200, 300, 400], "forward": {"rev-vdW-DF2_zero_point_change_to_the_top_eV": -0.1, "rev-vdW-DF2_prefactor_over_the_top_at_300_°C_per_s": "6.9e+12", "log10_rate_constant_per_s": {"rev-vdW-DF2": [-3.3, -0.4, 1.6], "r²SCAN+rVV10": [-3.7, -0.8, 1.3], "optB88-vdW": [-3.5, -0.6, 1.5], "RPBE": [-3.7, -0.8, 1.3], "range": [0.4, 0.4, 0.3], "range_without_RPBE": [0.4, 0.4, 0.3]}}, "backward": {"rev-vdW-DF2_zero_point_change_to_the_top_eV": -0.02, "rev-vdW-DF2_prefactor_over_the_top_at_300_°C_per_s": "6.6e+12", "log10_rate_constant_per_s": {"rev-vdW-DF2": [3.3, 5.0, 6.2], "r²SCAN+rVV10": [1.9, 3.8, 5.2], "optB88-vdW": [3.0, 4.8, 6.0], "RPBE": [4.1, 5.6, 6.7], "range": [2.2, 1.8, 1.5], "range_without_RPBE": [1.4, 1.2, 1.0]}}}, "in_rev-vdW-DF2": {"apart": {"CH2CH*": "C to 1 Co and 1 Si; C to 1 Co", "CH2*": "C to 1 Co and 1 Si", "CH*": "C to 2 Co and 2 Si"}, "along_the_path": {"before": {"eV_against_the_top_on_the_structures_mesh": -1.49, "parting_C1–C3_Å": 1.41, "bonded": "C to 1 Co and 1 Si; C to 1 Co"}, "top": {"eV_against_the_top_on_the_structures_mesh": 0.0, "parting_C1–C3_Å": 2.1, "bonded": "C to 1 Co and 1 Si (×2)"}, "after": {"eV_against_the_top_on_the_structures_mesh": -0.55, "parting_C1–C3_Å": 2.98, "bonded": "C to 2 Co and 1 Si; C to 1 Co and 1 Si"}}, "at_the_top": {"bonds_to_the_slab_Å": {"C1–Co(s)": [1.79], "C1–Si(s)": [1.87], "C3–Si(s)": [1.95], "C3–Co(s)": [2.04]}, "own_bonds_Å": {"C1–H2": 1.09, "C3–H4": 1.1, "C3–H5": 1.1}, "bader_charge_e": -1.5, "bader_charges_e": {"C1": -0.91, "H2": 0.08, "C3": -0.75, "H4": 0.04, "H5": 0.04}, "work_function_eV": {"clean": 4.79, "with_it": 4.58}, "d_band_centre_of_the_bonded_atoms_when_clean_eV": -1.05, "largest_move_of_a_slab_atom_Å": 0.25, "wavenumbers_cm-1": "344i 201 267 462 531 622 664 713 837 854 923 1344 2978 3048 3060", "structure_Å": "C1 0.00 0.00 1.30; H2 0.28 0.56 2.20; C3 0.95 -1.85 1.60; H4 1.63 -1.51 2.39; H5 0.06 -2.34 1.99; Si(s) -1.46 0.28 0.17; Co(s) 0.91 -0.69 -0.08; Si(s) 1.83 -2.83 0.16"}}, "run_times": ["a search for a fragment's poses with the learned potential PET-MAD (101 atoms): 298 s on 16 vCPUs (AMD EPYC).", "a search for a step's saddles with the learned potential PET-MAD (101 atoms): 1,276 s on 16 vCPUs (AMD EPYC).", "rev-vdW-DF2 search for a saddle and its ends in our DFT code, with the learned potential PET-MAD choosing the steps, 2 runs (101 atoms): 505 to 977 s each on 16 vCPUs (AMD EPYC).", "rev-vdW-DF2 relaxation of a slab in our DFT code (96 atoms): 26 s on 16 vCPUs (AMD EPYC).", "rev-vdW-DF2 single point on a slab in our DFT code, with a search for lower electronic states, 3 runs (96 to 101 atoms): 20 to 551 s each on 16 vCPUs (AMD EPYC).", "r²SCAN+rVV10 single point on a slab in our DFT code, with a search for lower electronic states, 2 runs (96 to 101 atoms): 140 to 284 s each on 16 vCPUs (AMD EPYC).", "optB88-vdW single point on a slab in our DFT code, with a search for lower electronic states, 2 runs (96 to 101 atoms): 38 to 78 s each on 16 vCPUs (AMD EPYC).", "RPBE single point on a slab in our DFT code, with a search for lower electronic states, 2 runs (96 to 101 atoms): 33 to 47 s each on 16 vCPUs (AMD EPYC).", "searches for saddles and their ends with a learned potential, and not DFT (101 atoms): 20 s on one shared H100.", "rev-vdW-DF2 force constants of an adsorbate by finite differences in our DFT code (101 atoms): 741 s on 16 vCPUs (AMD EPYC)."]}